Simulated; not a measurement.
{"formula": "V2Zn", "space_group": "P2_1/m", "property": "Bader charges", "method": {"name": "r²SCAN, with Bader's analysis of the density", "program": "our DFT code", "known_error": "In our tests on over 100 crystals, our DFT code's and VASP's mean charges of an element differed by 0.01 e in the median, and by about 0.3 e at most, in perchlorates, where our DFT code's match a calculation with all the electrons."}, "notes": ["Sites are numbered by element in the order of the structure's list, and are given only where an element's atoms differ by 0.05 e or more.", "A Bader charge is not an oxidation state: in a salt it's usually smaller, and in an alloy it also counts how the atoms share the space.", "Our own script averages the atoms' charges, and gives any maximum of the density on a bond between two like atoms of a non-metal or metalloid to those atoms.", "Electrons between the atoms, as in an electride, count as an atom's unless the density has a maximum there.", "The remaining notes are on the crystal's structure and ground state.", "A non-collinear magnetic order, of which none was calculated, may be lower.", "r²SCAN can give a metal moments that are too large, or that the real one lacks, and can choose the wrong order.", "r²SCAN's large moments on V made several metals' volumes over 5% too large in our tests."], "values": {"mean_charges_e": {"V": 0.26, "Zn": -0.52}, "charges_of_unlike_sites_e": {"V1": 0.38, "V2": 0.14}, "mean_basin_volumes_Å3": {"V": 13.1, "Zn": 15.4}}, "structure": {"cell": {"a": 2.666, "b": 4.214, "c": 7.403, "beta": 91.89}, "sites": [["V", "2e", 0.0007, 0.25, 0.2522], ["V", "2e", 0.6654, 0.25, 0.5709], ["Zn", "2e", 0.4545, 0.25, 0.9108]], "relaxed_in": "r²SCAN", "starting_structure": "a calculated one from the Alexandria database"}, "ground_state": {"method": "r²SCAN", "program": "our DFT code", "energy_above_hull_meV_per_atom": 21, "magnetic_order": "ferrimagnetic"}, "notes_on_the_results": {"notes": ["The remaining notes are on the crystal's structure and ground state.", "The crystal lies 21 meV per atom above another structure of this formula, one from Alexandria in space group Fmmm."]}, "run_times": {"this_property": ["Our DFT code, r²SCAN single point with Bader charges (6 atoms, 1,200 k-points, spin-polarised): 37 s on 16 vCPUs (AMD EPYC)."]}}